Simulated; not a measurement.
{"formula": "La3Co4Si4", "space_group": "I-43m", "property": "Bader charges", "method": {"name": "r²SCAN, with Bader's analysis of the density", "program": "our DFT code", "known_error": "In our tests on over 100 crystals, our DFT code's and VASP's mean charges of an element differed by 0.01 e in the median, and by about 0.3 e at most, in perchlorates, where our DFT code's match a calculation with all the electrons."}, "notes": ["A Bader charge is not an oxidation state: in a salt it's usually smaller, and in an alloy it also counts how the atoms share the space.", "Our own script averages the atoms' charges, and gives any maximum of the density on a bond between two like atoms of a non-metal or metalloid to those atoms.", "Electrons between the atoms, as in an electride, count as an atom's unless the density has a maximum there.", "The remaining notes are on the crystal's structure and ground state.", "r²SCAN puts the magnetic metals Cr, Fe and Co too low in energy beside many of their compounds, so one that has been made can seem unstable, most of all where that element is among its competing phases.", "r²SCAN can give a metal moments that are too large, or that the real one lacks, and can choose the wrong order."], "caution": "The crystal's structure or ground state is in some doubt; see the notes after the results.", "structure": {"cell": {"a": 7.311}, "sites": [["La", "6b", 0, 0.5, 0.5], ["Co", "8c", 0.1308, 0.1308, 0.1308], ["Si", "8c", 0.3143, 0.3143, 0.3143]], "relaxed_in": "r²SCAN", "starting_structure": "a calculated one from the Alexandria database"}, "values": {"mean_charges_e": {"La": 1.37, "Co": -0.47, "Si": -0.56}, "mean_basin_volumes_Å3": {"La": 21.1, "Co": 14.1, "Si": 18.9}}, "ground_state": {"method": "r²SCAN", "program": "our DFT code", "energy_above_hull_meV_per_atom": 45, "magnetic_order": "antiferromagnetic"}, "notes_on_the_results": {"notes": ["The remaining notes are on the crystal's structure and ground state.", "Learned potentials relaxed some other structures of this formula and put them higher, and DFT didn't calculate them, so one may still be lower."]}, "run_times": {"this_property": ["Our DFT code, r²SCAN single point with Bader charges (22 atoms, 256 k-points, spin-polarised): 41 s on 16 vCPUs (AMD EPYC)."]}}